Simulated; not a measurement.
{"formula": "Ti4Pd3Al2", "space_group": "C2/m", "property": "Bader charges", "method": {"name": "r²SCAN, with Bader's analysis of the density", "program": "our DFT code", "known_error": "In our tests on over 100 crystals, our DFT code's and VASP's mean charges of an element differed by 0.01 e in the median, and by about 0.3 e at most, in perchlorates, where our DFT code's match a calculation with all the electrons."}, "notes": ["Sites are numbered by element in the order of the structure's list, and are given only where an element's atoms differ by 0.05 e or more.", "A Bader charge is not an oxidation state: in a salt it's usually smaller, and in an alloy it also counts how the atoms share the space.", "Our own script averages the atoms' charges, and gives any maximum of the density on a bond between two like atoms of a non-metal or metalloid to those atoms.", "Electrons between the atoms, as in an electride, count as an atom's unless the density has a maximum there.", "The remaining notes are on the crystal's structure and ground state.", "r²SCAN can give a metal moments that are too large, or that the real one lacks, and can choose the wrong order."], "values": {"mean_charges_e": {"Ti": 1.06, "Pd": -1.76, "Al": 0.51}, "charges_of_unlike_sites_e": {"Ti1": 1.17, "Ti2": 0.96, "Pd1": -2.11, "Pd2": -1.59}, "mean_basin_volumes_Å3": {"Ti": 11.6, "Pd": 22.4, "Al": 12.9}}, "structure": {"cell": {"a": 9.33, "b": 4.152, "c": 8.181, "beta": 118.49}, "sites": [["Ti", "4i", 0.013, 0, 0.3376], ["Ti", "4i", 0.3285, 0, 0.1168], ["Pd", "2a", 0, 0, 0], ["Pd", "4i", 0.3351, 0, 0.451], ["Al", "4i", 0.3283, 0, 0.7738]], "relaxed_in": "r²SCAN", "starting_structure": "a calculated one from the Alexandria database"}, "ground_state": {"method": "r²SCAN", "program": "our DFT code", "energy_above_hull_meV_per_atom": 14, "magnetic_order": "antiferromagnetic"}, "run_times": {"this_property": ["Our DFT code, r²SCAN single point with Bader charges (18 atoms, 384 k-points, spin-polarised): 89 s on 16 vCPUs (AMD EPYC)."]}}